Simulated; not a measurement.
{"formula": "Ca3CoN3", "space_group": "P6_3/m", "property": "altermagnetism and spin splitting", "method": {"name": "r²SCAN", "program": "dft", "known_error": "Its classing of a given order agreed with a second analysis for all 137 antiferromagnets in our tests, so it is as sure as the calculated order and structure."}, "notes": ["These values belong to the calculated collinear order, which may well not be the real one, and another order would have others.", "In the calculated order, spins are opposed in half of the Co–Co pairs at 4.82 Å and in all at 4.94 Å. The real crystal's pattern can be another.", "The remaining notes are on the crystal's structure and ground state.", "r²SCAN can choose the wrong magnetic order, or give one to a crystal that really has none."], "caution": "The crystal's structure or ground state is in some doubt; see the notes after the results.", "structure": {"cell": {"a": 7.178, "c": 4.942}, "sites": [["Ca", "6h", 0.3609, 0.0762, 0.25], ["Co", "2c", "1/3", "2/3", 0.25], ["N", "6h", 0.097, 0.6971, 0.25]], "relaxed_in": "r²SCAN", "starting_structure": "a calculated one from the Materials Project"}, "values": {"is_altermagnet": false, "largest_spin_moment_within_a_sphere_μB": 2.22}, "ground_state": {"method": "r²SCAN", "program": "dft", "energy_above_hull_meV_per_atom": 0, "magnetic_order": "antiferromagnetic", "kind_of_order_is_decided_in_this_method": false}, "notes_on_the_results": {"notes": ["It isn't an altermagnet, since a translation takes one spin's atoms to the other's, which makes the two spins' bands the same at every k-point. None of the orders that were searched is one.", "The remaining notes are on the crystal's structure and ground state.", "Learned potentials relaxed some other structures of this formula and put them higher, and DFT didn't calculate them, so one may still be lower.", "The magnetic order is undecided, since the states that were compared may fill their orbitals differently.", "Without a U, the gap in r²SCAN of a compound with moments on an open d shell can be several times too narrow."]}}